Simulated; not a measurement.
{"material": "rutile TiO₂ with 1 Al for Ti and 1 Sb for Ti in 16 formula units, in the lowest arrangement found, stress-free", "wanted": "its energy against competing phases", "series": ["rutile TiO₂ with 1 Al for Ti in 16 formula units, made neutral, in the lowest arrangement found, stress-free: what makes it neutral changes", "rutile TiO₂ with 1 Al for Ti and 1 M for Ti in 16 formula units, in the lowest arrangement found, stress-free: M changes", "rutile TiO₂ with n times 1 Al for Ti and 1 Sb for Ti, in the lowest arrangement found, stress-free: the share changes", "rutile TiO₂ with 1 M for Ti and 1 Sb for Ti in 16 formula units, in the lowest arrangement found, stress-free: M changes"], "method": "Plane-wave PAW DFT in VASP 6.6.1 (a patched build, r10), at 0 K and without spin, in a neutral periodic cell, Ti₁₄AlSbO₃₂. It has a cutoff of 600 eV, mostly the GW potentials, a correction for Pulay stress, and 8 k-points, moved a quarter of a step off Γ. The learned potential PET-MAD relaxed all 6 distinct arrangements of the added and missing atoms. It then searched for distortions from 190 shaken starts, and PBEsol relaxed its lowest 4 minima and went on from the lowest. The arrangements had two searches, of which the second and longer favoured symmetric ones, and replaced the first only if PBEsol put it 3 meV per formula unit lower. Each functional relaxed the atoms and the lattice itself, and went on downhill wherever a vibration at Γ was unstable, alone or with a strain, whose stiffness was taken from the learned potential. So only distortions with this cell's period were tried. Each other phase has its own search and relaxations, in a cell and on a k-mesh of its own. The α-PbO₂-type and brookite cells had no test of their vibrations in DFT. HSE06's energies are for the r²SCAN+rVV10 structures, as PBEsol's on a fine k-mesh plus the hybrid's change from it on a coarse one.", "definitions": "A formula unit is that of the undoped host, TiO₂, with its share of any added or missing atoms. Energies have no zero-point or thermal part, and no surfaces. A cell's framework is the bonds of the cations on Ti's sites, up to 1.3 times each one's mean length. The cell counts as its phase while it keeps most of the ideal framework's bonds, gains few others, and keeps roughly its shape, so it may be tilted, distorted, or rebuilt around a dopant. Coordinations are Hoppe's effective ones.", "known_errors": ["Against measurements, where the first method is judged by marks that were set beforehand.", "The enthalpy from undoped rutile to anatase, brookite and α-PbO₂-type TiO₂, in r²SCAN+rVV10, PBEsol, the LDA and HSE06: 3 changes are off by 169%, 287%, 240% and 305% of their mean size (mark 50%); the sign is right in 0, 0, 0 and 0 of 3 (mark 100%). That misses.", "Every method here puts undoped anatase, brookite and α-PbO₂-type TiO₂ below rutile, though all three are measured to lie above it.", "In four cases, finer k-meshes moved these energies by up to 1.5 meV per formula unit (6% of that difference), and HSE06's by up to 4 meV (1% of that one).", "A doped cell is one arrangement, and not an average over them. So the arrangement, and the cell's shape, can decide the sign of a change, and of a trend with the share.", "The learned potential slightly favours polar forms. Of the first 135 cells that were searched again from another seed, two ended lower, by 1 and 4 meV per formula unit. "], "the anatase phase's energy over the rutile one's, in meV per formula unit": {"r²SCAN+rVV10": 35.7, "PBEsol": -24.8, "LDA": 5.8, "HSE06": -50.9, "methods_agree_on_the_sign": "no"}, "the α-PbO₂-type phase's energy over the rutile one's, in meV per formula unit": {"r²SCAN+rVV10": -8.5, "PBEsol": -6.3, "LDA": -12.2, "HSE06": 11.3, "methods_agree_on_the_sign": "no"}, "the brookite phase's energy over the rutile one's, in meV per formula unit": {"r²SCAN+rVV10": 10.0, "PBEsol": -16.2, "LDA": -5.3, "HSE06": -14.0, "methods_agree_on_the_sign": "no"}, "changes": {"from": "rutile TiO₂, stress-free", "the anatase phase's energy over the rutile one's, in meV per formula unit": {"r²SCAN+rVV10": 40.0, "PBEsol": 38.0, "LDA": 40.4, "HSE06": 40.4, "methods_agree_on_the_sign": "yes"}, "the α-PbO₂-type phase's energy over the rutile one's, in meV per formula unit": {"r²SCAN+rVV10": 18.1, "PBEsol": 16.1, "LDA": 16.3, "HSE06": 17.5, "methods_agree_on_the_sign": "yes"}, "the brookite phase's energy over the rutile one's, in meV per formula unit": {"r²SCAN+rVV10": 25.7, "PBEsol": 25.1, "LDA": 26.1, "HSE06": 26.8, "methods_agree_on_the_sign": "yes"}}, "each_phase_in_r²SCAN+rVV10": {"rutile": {"space_group": "Fmm2", "a_b_c_A": [4.579, 4.579, 2.954], "volume_per_formula_unit_A3": 30.97, "mean_bond_A_and_coordination": {"Ti": [1.953, 6.0], "Sb": [1.978, 6.0], "Al": [1.915, 6.0]}, "framework's_bonds": {"ideal": 96, "lost": 0, "new": 0}, "largest_shift_from_an_ideal_site_A": 0.1, "HSE06_gap_eV": 3.35}, "anatase": {"space_group": "Pmm2", "a_b_c_A": [3.773, 3.775, 9.557], "volume_per_formula_unit_A3": 34.03, "mean_bond_A_and_coordination": {"Ti": [1.944, 5.9], "Al": [1.91, 6.0], "Sb": [1.967, 6.0]}, "framework's_bonds": {"ideal": 96, "lost": 0, "new": 0}, "largest_shift_from_an_ideal_site_A": 0.09, "HSE06_gap_eV": 3.75}, "α-PbO₂-type": {"space_group": "P1", "a_b_c_A": [4.529, 5.49, 4.894], "volume_per_formula_unit_A3": 30.43, "mean_bond_A_and_coordination": {"Ti": [1.94, 5.5], "Sb": [1.979, 6.0], "Al": [1.92, 5.9]}, "framework's_bonds": {"ideal": 96, "lost": 0, "new": 0}, "largest_shift_from_an_ideal_site_A": 0.13, "HSE06_gap_eV": 4.08}, "brookite": {"space_group": "P1", "a_b_c_A": [9.161, 5.44, 5.128], "volume_per_formula_unit_A3": 31.94, "mean_bond_A_and_coordination": {"Ti": [1.943, 5.8], "Sb": [1.974, 6.0], "Al": [1.914, 6.0]}, "framework's_bonds": {"ideal": 96, "lost": 0, "new": 0}, "largest_shift_from_an_ideal_site_A": 0.13, "HSE06_gap_eV": 4.0}}, "run_times": ["a search with the learned potential PET-MAD, 4 runs (48 atoms): 156 to 206 s each on 16 vCPUs (AMD EPYC).", "a search with the learned potential PET-MAD, 4 runs (48 atoms): 202 to 383 s each on 32 vCPUs (AMD EPYC).", "PBEsol relaxation in VASP, 25 runs (48 atoms): 92 to 896 s each on 32 vCPUs (AMD EPYC, Intel Xeon).", "PBEsol forces on displaced atoms in VASP, 12 runs (48 atoms): 1,062 to 2,570 s each on 32 vCPUs (AMD EPYC, Intel Xeon).", "r²SCAN+rVV10 relaxation in VASP, 5 runs (48 atoms): 501 to 1,528 s each on 32 vCPUs (AMD EPYC, Intel Xeon).", "PBEsol permittivity and Born charges by perturbation theory in VASP, 3 runs (48 atoms): 2,764 to 3,957 s each on 32 vCPUs (AMD EPYC, Intel Xeon).", "r²SCAN+rVV10 forces on displaced atoms in VASP, 9 runs (48 atoms): 1,030 to 1,687 s each on 32 vCPUs (AMD EPYC, Intel Xeon).", "r²SCAN+rVV10 relaxation under constant forces in VASP, 4 runs (48 atoms): 1,739 to 2,398 s each on 32 vCPUs (AMD EPYC, Intel Xeon).", "r²SCAN+rVV10 levels on a fine mesh in VASP (48 atoms): 1,275 s on 32 vCPUs (AMD EPYC).", "PBEsol relaxation under constant forces in VASP, 3 runs (48 atoms): 237 to 1,264 s each on 32 vCPUs (AMD EPYC, Intel Xeon).", "PBEsol levels on a fine mesh in VASP, 5 runs (48 atoms): 761 to 1,037 s each on 32 vCPUs (AMD EPYC).", "LDA relaxation in VASP, 4 runs (48 atoms): 153 to 1,195 s each on 32 vCPUs (AMD EPYC).", "LDA forces on displaced atoms in VASP, 4 runs (48 atoms): 236 to 1,644 s each on 32 vCPUs (AMD EPYC).", "LDA permittivity and Born charges by perturbation theory in VASP (48 atoms): 4,371 s on 32 vCPUs (AMD EPYC).", "LDA relaxation under constant forces in VASP, 2 runs (48 atoms): 687 to 908 s each on 32 vCPUs (AMD EPYC, Intel Xeon).", "LDA levels on a fine mesh in VASP (48 atoms): 792 s on 32 vCPUs (AMD EPYC).", "HSE06 single point in VASP, 4 runs (48 atoms): 1,191 to 1,996 s each on 32 vCPUs (AMD EPYC, Intel Xeon).", "dielectric-dependent hybrid single point in VASP (48 atoms): 1,549 s on 32 vCPUs (AMD EPYC)."]}